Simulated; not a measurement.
{"formula": "Y2RhGa3", "space_group": "P6_3/mmc", "property": "optical response and colour of a metal", "method": {"name": "r²SCAN", "program": "dft", "known_error": "In our tests on 21 metals, its reflectance near 633 nm missed the measured one by 4 percentage points in the median, but by 19 to 28 in copper, TiN and AuAl₂, and in an earlier test by 38 in VN."}, "notes": ["The spectrum is that of independent particles, without local fields or spin–orbit coupling. The free electrons' damping isn't calculated, but taken as 0.1 eV. The transitions between bands are smeared by 0.1 eV, and their lifetimes, which would smooth peaks and dips, are left out.", "A reflectance is a flat surface's at normal incidence, and the colour is that of its mirror reflection in daylight. They and ε are means over polarisations. The film is free-standing and has that mean ε, and the sunlight is AM1.5G. The sphere is far smaller than the wavelength, and a value for a range is a mean over photon energy. The dip is the lowest clear local minimum from 390 to 750 nm, and its place is only rough.", "These are the figures of the magnetic order that is given, and can change much with that order. The plasma energy and colour can be far off if the moments are false.", "The lowest plasmon is taken as the first energy at which ε₁ rises through zero with an ε₂ under 2, or under 5 if that zero is sharp. The strongest peak of energy loss can lie far higher. Over 8 eV ε₁ often grazes zero, so the plasmon can be many eV wide, and another zero could have counted. Its energy hasn't been tested against measurement."], "caution": "The crystal's structure or ground state is in some doubt; see the notes after the results.", "values": {"unscreened_plasma_energy_of_free_electrons_eV": 2.31, "least_unscreened_plasma_energy_over_polarisations_eV": 2.12, "polarisation_of_plasmon_and_onset": "along c", "lowest_plasmon_eV": 14.72, "interband_onset_eV": null, "reflectance_percent": {"450 nm": 46, "550 nm": 50, "633 nm": 52, "650 nm": 52}, "permittivity_at_633_nm": {"ε1": 6.1, "ε2": 23}, "dip_in_reflectance": {"wavelength_nm": 420, "reflectance_percent": 46}, "interband_ε2": {"0.5 eV": 38, "0.75 eV": 33, "1 eV": 37, "1.25 eV": 29, "1.5 eV": 19, "2 eV": 22, "3 eV": 16, "5 eV": 8.6}, "colour_CIELAB": {"L*": 76, "a*": 1, "b*": 3, "C*": 4}, "sunlight_absorbed_by_an_opaque_piece_percent": 47, "daylight_through_a_10_nm_film_percent": 23, "width_of_hyperbolic_range_eV": 0.0, "absorption_of_a_small_sphere_in_water_um2_per_um3": {"400 to 700 nm": 12, "700 to 1350 nm": 4.8}, "mean_interband_ε2_from_800_to_2500_nm": 31}, "structure": {"cell": {"a": 5.49, "c": 8.584}, "sites": [["Y", "4f", "1/3", "2/3", 0.0526], ["Rh", "2a", 0, 0, 0], ["Ga", "6h", 0.8354, 0.6708, 0.25]], "relaxed_in": "r²SCAN", "starting_structure": "a calculated one from the Alexandria database"}, "ground_state": {"method": "r²SCAN", "program": "dft", "energy_above_hull_meV_per_atom": 65, "magnetic_order": "ferromagnetic"}, "notes_on_the_results": {"notes": ["The free electrons' plasma energy is 2.31 eV (2.1 across c and 2.7 along c). The plasmon is given for light polarised along c, where the crystal conducts best. That polarisation's ε₁ first rises through zero at 0.45 eV, but with an ε₂ of 59 that is too damped to count as a plasmon. The lowest zero that is sharp, or has little loss, is the plasmon at 14.72 eV.", "Up to 8 eV, the mean ε₂ of the transitions between bands has a local peak of 39 at 0.9 eV. For light polarised along c, the ε₂ of the transitions between bands is already over 1 at 0.3 eV, the lowest energy that is looked at, so no onset is given. A clear window, in which it stays under 1 just above the plasmon, is looked for only where the plasmon lies under 5 eV.", "At 633 nm, depending on the polarisation, it reflects 55% across c and 46% along c, a contrast of 9 points.", "The absorption of a small sphere of it in water has no strong, clear peak between 0.5 and 5 eV, but rises to 60 μm² per μm³ by 5 eV. The sphere's plasmon needs ε₁ near −3.5 and a small ε₂.", "From 1.19 eV to 1.64 eV, ε₁ is negative for one polarisation and positive for another, and that is the widest of several such stretches. But to count as hyperbolic it has to be larger in size than ε₂ in both, and no such range is 0.05 eV wide. Within that stretch it comes nearest at 1.40 eV, where ε is 11 + 21i across c and −9.2 + 24i along c.", "The remaining notes are on the crystal's structure and ground state.", "Another structure of this formula, one from Alexandria in space group Cm, lies 28 meV per atom below the crystal.", "DFT often gives a metal weak moments that the real one lacks, so this one's may not be real."]}, "run_times": {"this_property": ["r²SCAN single point with independent-particle optics (12 atoms, 486 k-points, 177 bands, k·p interpolation between the k-points, spin-polarised): 94 s on 16 vCPUs (Intel Xeon)."]}}